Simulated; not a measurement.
{"formula": "Er2SiO5", "space_group": "C2/c", "property": "large polarons", "method": {"name": "r²SCAN, by Fröhlich's model and Feynman's solution of it, from the band masses, the Born charges and the vibrations at Γ", "program": "our DFT code", "known_error": "In our tests on six simple semiconductors and halides, the electrons' coupling lay within 20% of the value that follows from measurements in five (listed by Devreese, arXiv:cond-mat/0004497) and was half of it in CuCl (whose measured phonon we took from memory), and holes, edges of d or f bands and compounds of Pb, Bi or Po weren't tested; none of those tests used our PAW files with 4f in the core."}, "notes": ["With 4f held in the core, the band edges are those of the other electrons, and the real crystal may have a 4f level between them.", "Masses are in electron masses, at the polar phonons' energy from each band edge, and α is the Fröhlich coupling. The model leaves out short-range forces, which can trap a carrier whatever its α.", "Here k is in the reciprocal vectors of the cell that is given.", "The remaining notes are on the crystal's structure and ground state.", "Er is calculated as trivalent, with its 4f electrons held in the core, so their moment and levels are left out. Its PAW file is pslibrary's, regenerated with an added f projector that was set by agreement with VASP.", "The gap in r²SCAN is usually too narrow, but the 4f levels that are left out, above all Pr's and Tb's, can really lie inside a wide gap, and make the real one narrower still."], "values": {"electron_frohlich_coupling": 2.27, "electron_polaron_binding_meV": 149, "electron_polaron_mass_m_e": 0.79, "hole_frohlich_coupling": null, "hole_polaron_binding_meV": null, "hole_polaron_mass_m_e": null, "mean_longitudinal_polar_phonon_meV": 64}, "structure": {"cell": {"a": 14.332, "b": 6.659, "c": 10.281, "beta": 122.24}, "sites": [["Er", "8f", 0.0365, 0.244, 0.465], ["Er", "8f", 0.1405, 0.1255, 0.835], ["Si", "8f", 0.1819, 0.4083, 0.3079], ["O", "8f", 0.0182, 0.0968, 0.8983], ["O", "8f", 0.0888, 0.4982, 0.1404], ["O", "8f", 0.1188, 0.2102, 0.3206], ["O", "8f", 0.2012, 0.4318, 0.9396], ["O", "8f", 0.2025, 0.1478, 0.675]], "relaxed_in": "r²SCAN", "starting_structure": "a calculated one from the Materials Project"}, "ground_state": {"method": "r²SCAN", "program": "our DFT code", "energy_above_hull_meV_per_atom": 0, "magnetic_order_without_4f_moments": "none"}, "notes_on_the_results": {"notes": ["ε∞ is 3.30 and ε₀ is 10.7, and 1/ε∞ − 1/ε₀, as a mean over directions, is 0.210. The longitudinal polar modes that screen most lie between 32 and 127 meV. One mean stands for them only roughly.", "Electrons, at Γ: the conductivity mass is 0.51, and α uses ⟨√m⟩² = 0.51. Summed over the polar modes, α is 2.27, and with a mean phonon of 64 meV the length √(ħ/2mω) is 10.8 Å. The polaron is bound by 149 meV, and its mass is 0.79.", "Holes, at Γ: the conductivity mass is 2.4, and α uses ⟨√m⟩² = 4.7. Summed over the polar modes, α is 6.91, and with a mean phonon of 64 meV the length √(ħ/2mω) is 3.5 Å. The polaron is bound by 511 meV, and its mass is 490. With the band's anisotropy, the coupling is taken to add to the polaron's mass as α = 11.25 would in a round band. By direction and band, the masses run from about 0.83 to 42 or more, so one mass stands for them only roughly. The polaron's binding and mass are unsure, since so strongly coupled a carrier may well trap itself and hop, which a large polaron's model doesn't describe. None of these numbers for the holes counts as a value, since in r²SCAN another valley at a point near the zone-boundary point k = (1, 0, 0), or a flat stretch of the band, lies within 0.05 eV of their edge, and the model leaves that out."]}, "run_times": {"this_property": ["Our DFT code, r²SCAN DFPT Γ-point phonons, permittivity and Born charges with their ground state (32 atoms, 30 k-points): 18 min on 16 vCPUs (AMD EPYC).", "Our DFT code, r²SCAN single point with band energies, 3 runs (32 atoms, 30 k-points): from 10 s (bands at 22 k-points) to 45 s (bands at 105 k-points) on 16 vCPUs, summing to 65 s.", "Together these used 5.2 vCPU-hours."]}}